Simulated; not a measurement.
{"formula": "Ti2VSn", "space_group": "Ama2", "property": "relaxed structure and formation energy", "method": {"name": "r²SCAN", "program": "dft", "known_error": "On magnetic metals in our tests, it missed measured formation enthalpies by 0.08 eV per atom and volumes by 2% on average. Its competing phases and elements may have used any of our builds. Put on one zero, their energies agreed within 0.13 meV per atom in nine of ten, but about one magnetic run in fifty ended in another state."}, "notes": ["A learned potential took the relaxation's first steps, and DFT finished it. No distortion of lower symmetry was looked for, except any that an order of spins or orbitals brings, so the crystal may be unstable against one.", "The values with spin–orbit coupling rest on a further run, with no atom moved and the spins started along c. All the others leave it out.", "The hull is built from a list of measured and predicted phases of these elements, in the same method. Most of those were relaxed by a learned potential and then loosely by DFT, which in a few left the potential's cell as it was.", "In our tests the cohesive energies of 22 transition metals missed by 0.4 eV per atom on average, and a compound carries its elements' errors in proportion.", "The states at the Fermi level are averaged over about 0.1 eV.", "A label such as Ti1 counts that element's sites, in the structure's order.", "The formation energy is relative to ω-Ti (lower in r²SCAN than its usual form), bcc V and grey Sn.", "Our list of phases has no other structure of this formula, so none was compared.", "r²SCAN puts grey tin, the reference for Sn, about 0.1 eV per atom too far below white tin, the metal (against the real difference in Mehl et al., arXiv:2010.07168). So a metal's formation energy can be about 0.1 eV too high for each Sn atom, as our fit to measured intermetallics also finds, with a wide scatter. That changes its energy above the hull only where elemental Sn is a competing phase.", "r²SCAN can give a metal moments that are too large, or that the real one lacks, and can choose the wrong order."], "structure": {"cell": {"a": 5.074, "b": 7.387, "c": 7.401}, "sites": [["Ti", "4a", 0, 0, 0], ["Ti", "4b", 0.25, 0.1235, 0.3745], ["V", "4b", 0.25, 0.3785, 0.1166], ["Sn", "4b", 0.25, 0.2466, 0.7479]], "relaxed_in": "r²SCAN", "before_relaxation": {"source": "a calculated one from the Open Quantum Materials Database", "space_group": "Ama2", "cell": {"a": 5.142, "b": 7.243, "c": 7.25}, "sites": [["Ti", "4a", 0, 0, 0], ["Ti", "4b", 0.25, 0.1258, 0.3794], ["V", "4b", 0.25, 0.3759, 0.128], ["Sn", "4b", 0.25, 0.247, 0.7522]]}}, "values": {"formation_energy_eV_per_atom": -0.265, "energy_above_hull_meV_per_atom": 66, "cohesive_energy_eV_per_atom": 4.59, "band_gap_eV": 0.0, "states_at_fermi_level_per_eV_per_atom": 0.74, "unenhanced_sommerfeld_coefficient_mJ_per_K2_per_mol_of_atoms": 1.76, "density_g_per_cm3": 6.35, "volume_Å3_per_atom": 17.34, "magnetic_order": "antiferromagnetic", "kind_of_order_is_decided_in_this_method": true, "net_moment_μB_per_formula_unit": 0.0, "formation_energy_with_spin_orbit_eV_per_atom": -0.266, "band_gap_with_spin_orbit_eV": 0.0, "states_at_fermi_level_with_spin_orbit_per_eV_per_atom": 0.74, "dimensions_of_bonding": 3, "is_polar": true, "nearest_neighbours_Å": {"Ti–Ti": 2.54, "Ti–V": 2.55, "Ti–Sn": 2.87}, "neighbours": {"Ti1": "6 Ti (2 at 2.54, 2 at 3.18 and 2 at 3.19 Å, the nearest two 180° apart), 4 Sn (2 at 2.90 and 2 at 2.91 Å) and 4 V (2 at 3.19 and 2 at 3.24 Å)", "Ti2": "4 V (1 at 2.55, 1 at 2.68 and 2 at 3.11 Å), 4 Sn (2 at 2.87, 1 at 2.91 and 1 at 2.94 Å) and 6 Ti (2 at 3.13, 2 at 3.18 and 2 at 3.19 Å)", "V": "8 Ti (2 at 2.55 to 2.68 and 6 at 3.11 to 3.24 Å), 4 Sn (2 at 2.87, 1 at 2.89 and 1 at 2.90 Å) and 2 V at 3.11 Å", "Sn": "8 Ti at 2.87 to 2.94 Å and 4 V (2 at 2.87, 1 at 2.89 and 1 at 2.90 Å) [icosahedron]"}, "lowest_mixture_of_other_formulas": [{"formula": "TiV2Sn", "space_group": "Fm-3m", "share_of_atoms": 0.5, "formation_energy_eV_per_atom": -0.32, "structure_is_from": "our own calculations"}, {"formula": "Ti3Sn", "space_group": "Pm-3n", "share_of_atoms": 0.5, "formation_energy_eV_per_atom": -0.344, "structure_is_by_analogy": true}], "energy_above_that_mixture_meV_per_atom": 66}, "run_times": {"relaxation_and_ground_state": ["The learned potential PET-OMat, first guess at the structure, which DFT may not use (8 atoms): 7 s on 4 vCPUs (Intel Xeon).", "r²SCAN single point, 12 runs (8 atoms): from 12 s (250 k-points, light settings) to 62 s (250 k-points, spin-polarised, light settings) on 4 vCPUs (Intel Xeon), summing to 6.7 min.", "r²SCAN single point, 12 runs (spin-polarised): from 16 s to 2.3 min (both of those: 16 atoms, 128 k-points, light settings) on 16 vCPUs (Intel Xeon), summing to 9.9 min.", "r²SCAN relaxation, 3 runs (spin-polarised): from 22 s (8 atoms, 250 k-points, 6 steps) to 72 s (16 atoms, 175 k-points, 6 steps) on 16 vCPUs (Intel Xeon), summing to 2.0 min.", "r²SCAN single point with band energies (16 atoms, 350 k-points, bands at 174 k-points, spin-polarised): 2.0 min on 16 vCPUs (Intel Xeon).", "r²SCAN single point with density of states (16 atoms, 64 k-points, 512-point k-mesh for the density of states, spin-polarised): 45 s on 16 vCPUs (Intel Xeon).", "r²SCAN+SOC single point with density of states (16 atoms, 64 k-points, 512-point k-mesh for the density of states): 2.9 min on 16 vCPUs (Intel Xeon).", "Together these used 5.1 vCPU-hours."]}}